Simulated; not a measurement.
{"formula": "CaIrBO5", "space_group": "P-1", "property": "relaxed structure and formation energy", "method": {"name": "r²SCAN", "program": "Our DFT code, and our DFT code for spin–orbit coupling, in r²SCAN's locally collinear form", "known_error": "On oxides and halides in our tests, it missed measured formation enthalpies by 0.07 eV per atom and volumes by 1% on average. Its competing phases and elements may have used any of our builds. Put on one zero, their energies agreed within 0.13 meV per atom in nine of ten, but about one magnetic run in fifty ended in another state."}, "notes": ["A learned potential took the relaxation's first steps, and DFT finished it. No distortion of lower symmetry was looked for, except any that an order of spins or orbitals brings, so the crystal may be unstable against one.", "The values with spin–orbit coupling rest on a further run, with no atom moved and the spins started along c. All the others leave it out. In our tests on six compounds, our DFT code and VASP differed by 0.01 eV per atom on average in the coupling's effect on the formation energy.", "The hull is built from a list of measured and predicted phases of these elements, in the same method. Most of those were relaxed by a learned potential and then loosely by DFT, which in a few left the potential's cell as it was.", "In our tests the cohesive energies of 22 transition metals missed by 0.4 eV per atom on average, and a compound carries its elements' errors in proportion.", "The states at the Fermi level are averaged over about 0.1 eV.", "A label such as Ir1 counts that element's sites, in the structure's order.", "The formation energy is relative to fcc Ca, fcc Ir, α-rhombohedral B and O₂ molecules.", "Our list of phases has no other structure of this formula, so none was compared.", "Without a U, r²SCAN can turn an insulating oxide or halide with moments into a metal.", "The magnetic orders were compared without spin–orbit coupling, which is strong on Ir, and can change which is lowest.", "r²SCAN can give a metal moments that are too large, or that the real one lacks, and can choose the wrong order."], "caution": "Some of these results are doubtful; see the notes after them.", "values": {"formation_energy_eV_per_atom": -2.003, "energy_above_hull_meV_per_atom": 79, "cohesive_energy_eV_per_atom": 5.7, "band_gap_eV": 0.0, "states_at_fermi_level_per_eV_per_atom": 0.19, "unenhanced_sommerfeld_coefficient_mJ_per_K2_per_mol_of_atoms": 0.44, "density_g_per_cm3": 6.45, "volume_Å3_per_atom": 10.4, "magnetic_order": "antiferromagnetic", "kind_of_order_is_decided_in_this_method": true, "net_moment_μB_per_formula_unit": 0.0, "formation_energy_with_spin_orbit_eV_per_atom": -2.02, "band_gap_with_spin_orbit_eV": 0.0, "states_at_fermi_level_with_spin_orbit_per_eV_per_atom": 0.18, "dimensions_of_bonding": 3, "is_polar": false, "nearest_neighbours_Å": {"B–O": 1.45, "Ir–O": 1.87, "Ca–O": 2.24}, "neighbours": {"Ca": "8 O (7 at 2.24 to 2.61 and 1 at 2.96 Å) [1 more O at 3.30 Å]", "Ir1 and Ir2": "6 O at 1.87 to 2.03 Å [IrO₆ octahedron, angles 86 to 94°]", "B": "4 O at 1.45 to 1.54 Å", "O1": "2 Ir at 1.87 and 1.89 Å (135° apart) and 1 Ca at 2.24 Å", "O2": "1 B at 1.45 Å, 1 Ir at 2.01 Å (B–O–Ir 128°) and 2 Ca at 2.31 and 2.96 Å", "O3": "1 B at 1.54 Å, 1 Ir at 2.03 Å (B–O–Ir 139°) and 2 Ca at 2.32 and 2.61 Å", "O4": "1 B at 1.48 Å, 1 Ir at 2.01 Å (B–O–Ir 124°) and 2 Ca at 2.36 and 2.48 Å", "O5": "1 B at 1.51 Å, 1 Ir at 1.95 Å (B–O–Ir 142°) and 1 Ca at 2.28 Å"}, "shortest_distances_of_other_pairs_Å": {"Ca–B": 2.92, "Ca–Ir": 3.16, "Ir–Ir": 3.47, "Ca–Ca": 3.75}, "lowest_mixture_of_other_formulas": [{"formula": "Ca2B2O5", "space_group": "P2_12_12_1", "share_of_atoms": 0.562, "formation_energy_eV_per_atom": -3.066, "structure_is_from": "the Materials Project"}, {"formula": "IrO2", "space_group": "P4_2/mnm", "share_of_atoms": 0.375, "formation_energy_eV_per_atom": -0.949, "structure_is_from": "the Materials Project"}, {"formula": "O2", "space_group": "C2/m", "share_of_atoms": 0.062, "formation_energy_eV_per_atom": -0.028, "structure_is_from": "the Materials Project"}], "energy_above_that_mixture_meV_per_atom": 79}, "structure": {"cell": {"a": 5.241, "b": 5.25, "c": 6.937, "alpha": 104.21, "beta": 104.39, "gamma": 106.68}, "sites": [["Ca", "2i", 0.3356, 0.6391, 0.2927], ["Ir", "1a", 0, 0, 0], ["Ir", "1b", 0, 0, 0.5], ["B", "2i", 0.313, 0.6998, 0.7497], ["O", "2i", 0.0706, 0.9002, 0.2463], ["O", "2i", 0.1233, 0.6898, 0.8713], ["O", "2i", 0.2376, 0.415, 0.5771], ["O", "2i", 0.3309, 0.9083, 0.6396], ["O", "2i", 0.3972, 0.252, 0.105]], "relaxed_in": "r²SCAN", "before_relaxation": {"source": "a calculated one from the Alexandria database", "space_group": "C2/c", "cell": {"a": 6.365, "b": 8.53, "c": 7.004, "beta": 115.04}, "sites": [["Ca", "4e", 0, 0.3468, 0.25], ["Ir", "4a", 0, 0, 0], ["B", "4e", 0, 0.6927, 0.25], ["O", "4e", 0, 0.0827, 0.25], ["O", "8f", 0.1049, 0.2164, 0.6331], ["O", "8f", 0.1734, 0.4205, 0.9081]]}}, "notes_on_the_results": {"notes": ["The crystal's relaxation began in space group C2/c with 16 atoms in the primitive cell, and didn't keep that symmetry.", "Through its 8 O, Ca shares edges with 3 Ca, 4 Ir and 2 B, and corners with 1 Ir and 3 B. Through its 6 O, Ir1 shares edges with 4 Ca, and corners with 2 Ir (Ir–O–Ir 135°) and 4 B. Through its 6 O, Ir2 shares edges with 4 Ca, and corners with 2 Ca, 2 Ir (Ir–O–Ir 135°) and 4 B. Through its 4 O, B shares edges with 2 Ca, and corners with 3 Ca and 4 Ir.", "Against the structure on which the magnetic orders were first compared, the lowest one's relaxation shifts atoms by up to 0.34 Å.", "By the formula's charges, its Ir has four 5d electrons, and in an octahedron spin–orbit coupling usually leaves such an ion with no moment (J = 0). So the real crystal may well have no moments on Ir, and no order of them. In our tests K₂OsBr₆ and Ba₂YIrO₆ kept their moments even with the coupling, though both are really non-magnetic (Warzanowski et al., doi:10.1103/PhysRevB.108.125120, 2023; and Hammerath et al., arXiv:1707.06027, 2017).", "With the coupling, single spins ended up to 43° from their starting order and axis, so its changes include that.", "With spin–orbit coupling, Ir's spin density can point many ways within each atom, and r²SCAN has no unique form for that. The run with it takes the locally collinear form, which follows the spin's direction at each point. The gap and Ir's spin can depend strongly on that choice, and on the code. The projected form, which is our DFT code's default and takes only the spin along one axis, tends to give narrower gaps, and the multicollinear form wider ones. None is known to be the most accurate. We haven't tested this form's energies or densities of states against another code."]}, "run_times": {"relaxation_and_ground_state": ["The learned potential PET-MAD, first guess at the structure, which DFT may not use (16 atoms): 13 s on 4 vCPUs (Intel Xeon).", "Our DFT code, r²SCAN single point, 2 runs (16 atoms): 12 s (160 k-points, light settings) and 15 s (63 k-points, spin-polarised) on 4 vCPUs (AMD EPYC).", "Our DFT code, r²SCAN single point, 20 runs (spin-polarised): from 7 s (16 atoms, 192 k-points, light settings) to 90 s (32 atoms, 336 k-points) on 16 vCPUs (AMD EPYC), summing to 7.8 min.", "Our DFT code, r²SCAN relaxation, 7 runs (spin-polarised): from 23 s (16 atoms, 294 k-points, 6 steps) to 2.2 min (32 atoms, 336 k-points, 3 steps) on 16 vCPUs (AMD EPYC), summing to 6.9 min.", "Our DFT code, r²SCAN single point with band energies (32 atoms, 336 k-points, bands at 394 k-points, spin-polarised): 2.1 min on 16 vCPUs (AMD EPYC).", "Our DFT code, r²SCAN single point (32 atoms, 64 k-points, with the density of states on a finer mesh, spin-polarised): 2.3 min on 16 vCPUs (Intel Xeon).", "Our DFT code, r²SCAN+SOC single point (32 atoms, 64 k-points, with the density of states on a finer mesh): 14 min on 16 vCPUs (Intel Xeon).", "Together these used 8.9 vCPU-hours."]}}